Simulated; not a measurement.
{"step": "Co(CO)4* → Co(CO)3* + CO*", "face": "CoAl(110)", "about": "Part of a network of reactions for the thermal atomic layer deposition of CoAl on itself. The slab was cut from the crystal at rev-vdW-DF2's lattice (a = 2.839 Å), and is 6.2 Å thick, with its lowest 50% of atoms held and Al and Co outermost. It's the face that NiAl and RhAl have lowest in rev-vdW-DF2, and its surface energy is 5% above that of CoAl's own lowest, (210), at the middle of the film's range of chemical potentials. In rev-vdW-DF2's tests of this slab with Cl, CO and an adatom, a finer k-mesh than the energies' moved an energy of adsorption by up to 0.02 eV (0.8%), a wider cell (where the site was the same) by 0.006 eV (0.3%), and more held layers by 0.04 eV (1.9%), where the percentages are of those energies' mean size. The clean slab has no moment in rev-vdW-DF2, but r²SCAN+rVV10 has a magnetic state that is 41 meV an atom lower, which isn't used.", "method": "Plane-wave PAW DFT in our DFT code. rev-vdW-DF2 made the structures and vibrations, from starts that learned potentials proposed, and r²SCAN+rVV10, optB88-vdW and RPBE are single points on those structures. optB88-vdW is close kin to rev-vdW-DF2, so their agreement shows little, and RPBE has no dispersion, so it binds large fragments too weakly. A star marks what is adsorbed. Each fragment is alone in its cell on a clean face, where a film that grows is crowded and rough. Energies are electronic, with no zero-point energy unless they say so. The slab is Al32Co32, with its lowest 32 atoms held, in a cell of 0.91 nm² by 25 Å, with a dipole correction. Its k-mesh is 2×2 shifted for structures and 3×3 shifted for energies, which are extrapolated from a Gaussian smearing of 0.2 eV. Each energy had a search for lower electronic states. rev-vdW-DF2's also tested for a magnet, and the other methods have spin only where it found one. Wavenumbers are with the slab held still, so by the reduced mass the stretch of a bond to one of its atoms is too low, by up to about half where that atom is much the lighter. Reactants and products are each at their lowest found, and apart, from runs that aren't among those timed here. For a metal complex that any cycle doses, a whole silane, H2, O2, O3 and N2O, that is only among the forms in which it lands from the gas. Free molecules and solids were relaxed in rev-vdW-DF2 too, in cells and meshes of their own, and each method has one cutoff for them and the slab. Atoms count as bonded within 1.22 times the sum of their covalent radii plus 0.1 Å, and hollows of different stacking aren't told apart.", "search": "The learned potential PET-MAD began 18 scans and 40 guesses with the bonds half made, and refined the lowest, which it also tried at 24 other places. Another learned potential climbed from 32 copies of the lowest tops. DFT tried 2 of the lowest paths, and a lower one may exist. Moves between sites and conformers are taken to be faster than the step. One calculator jumped between all these structures, which is the likely cause of any warning on its trajectory's energy.", "known_errors": ["Against 15 barriers of small molecules on Ru, Rh, Ir and NiAl, derived from measurements (three are those of functionals that match molecular beams, one of them RPBE), the mean absolute error was 0.41 eV (46% of the mean size) in rev-vdW-DF2, 0.50 (55%) in r²SCAN+rVV10, 0.35 (39%) in optB88-vdW and 0.16 (18%) in RPBE. On average rev-vdW-DF2 put the 7 from the gas 0.56 eV (77%) too low, the 5 splittings on the surface 0.29 eV (31%) too low and the 3 recombinations 0.28 eV (22%) too high. In rev-vdW-DF2, 29 differences between them of over 0.2 eV (0.87 on average) were 58% off, and 86% had the right sign. So rev-vdW-DF2 missed our pass mark (0.2 eV and 25%, with differences under 50% off and 85% right in sign). RPBE met it. Trends between faces are barely tested. No measured case had a halogen, a precursor or a large ligand, or was on Mo or a silicide.", "In all 26 whole reactions that were checked against tabulated enthalpies (of metal halides, carbonyls and RuO₄), all four methods put the way from the gaseous precursor to the film too far uphill, by a mean 1.6 to 1.9 eV a molecule (47% to 57% of the mean size). Their spread doesn't show this error, and how it's shared among the steps is unknown.", "A random 162 steps were searched again on PET-MAD alone, about three times as hard and from another seed. In rev-vdW-DF2 its top was over 0.1 eV lower (about 14% of a typical barrier) in 24, and that much higher in 11. Only 10 of the lower ones were converged saddles that lead to the products, and those were at most 0.5 eV lower.", "As a test of the program alone, VASP made r²SCAN+rVV10 single points on the same structures for 1099 steps of smaller fragments without spin. Its barriers differed from our DFT code's by a mean 0.004 eV (0.6% of their mean size), and by at most 0.03."], "outcome": "On the lowest proposed path DFT found no saddle, and its start relaxed straight to the products. The top is no stationary point: DFT relaxed it with its reacting coordinates held where PET-MAD's path was highest, and with springs on any other bond within the adsorbate that was about to part.", "top_above_the_reactants_eV": {"rev-vdW-DF2": 0.1, "r²SCAN+rVV10": 0.08, "optB88-vdW": 0.06, "RPBE": 0.09, "range": "0.04 eV, of values near zero (0.04 eV without RPBE)"}, "top_above_the_free_molecule_eV": {"rev-vdW-DF2": -3.8, "r²SCAN+rVV10": -3.99, "optB88-vdW": -3.71, "RPBE": -2.32, "range": "1.67 eV, 48% of their mean size (0.28 eV without RPBE)", "signs": "agree"}, "reaction_energy_eV": {"rev-vdW-DF2": -0.88, "r²SCAN+rVV10": -0.96, "optB88-vdW": -0.86, "RPBE": -0.92, "range": "0.10 eV, 11% of their mean size (0.10 eV without RPBE)", "signs": "agree"}, "rates": {"about": "By transition-state theory, at kT/h over the highest in free energy of the top and the two sides, with no tunnelling, diffusion or count of equivalent paths. Where two fragments meet, a constant is per site, and is to be multiplied by both coverages. The adsorbate's atoms vibrate harmonically on a rigid slab, with imaginary modes and those under 50 cm⁻¹ raised to that, which understates the entropy of what is loosely bound.", "°C": [200, 300, 400], "forward": {"rev-vdW-DF2_zero_point_change_to_the_top_eV": 0.0, "rev-vdW-DF2_prefactor_over_the_top_at_300_°C_per_s": "2.8e+12", "log10_rate_constant_per_s": {"rev-vdW-DF2": [11.3, 11.5, 11.6], "r²SCAN+rVV10": [11.5, 11.7, 11.8], "optB88-vdW": [11.7, 11.9, 12.0], "RPBE": [11.4, 11.6, 11.8], "range": [0.4, 0.4, 0.4], "range_without_RPBE": [0.4, 0.4, 0.4]}}, "backward": {"rev-vdW-DF2_zero_point_change_to_the_top_eV": 0.0, "rev-vdW-DF2_prefactor_over_the_top_at_300_°C_per_s": "2.5e+12", "log10_rate_constant_per_s": {"rev-vdW-DF2": [1.9, 3.7, 5.0], "r²SCAN+rVV10": [1.3, 3.3, 4.7], "optB88-vdW": [2.6, 4.3, 5.5], "RPBE": [1.7, 3.6, 4.9], "range": [1.3, 1.0, 0.8], "range_without_RPBE": [1.3, 1.0, 0.8]}}, "from_the_gas": {"about": "Of an ideal gas that is trapped at every collision, and then either leaves or takes this step, on 15 sites a nm².", "collisions_per_site_and_s_at_10_Pa": [6200.0, 5600.0, 5200.0], "log10_chance_per_collision": {"rev-vdW-DF2": [0.0, 0.0, 0.0], "r²SCAN+rVV10": [0.0, 0.0, 0.0], "optB88-vdW": [0.0, 0.0, 0.0], "RPBE": [0.0, 0.0, 0.0], "range": [0.0, 0.0, 0.0], "range_without_RPBE": [0.0, 0.0, 0.0]}}}, "in_rev-vdW-DF2": {"apart": {"Co(CO)4*": "Co to 2 Al and 2 Co; C to 1 Co (×2)", "Co(CO)3*": "Co to 1 Al and 2 Co; C to 1 Co (×2)", "CO*": "C to 1 Co"}, "along_the_path": {"top": {"eV_against_the_top_on_the_structures_mesh": 0.0, "parting_Co1–C8_Å": 2.22, "bonded": "Co to 2 Al and 2 Co; C to 1 Co (×2)"}, "after": {"eV_against_the_top_on_the_structures_mesh": -0.09, "parting_Co1–C8_Å": 2.77, "bonded": "Co to 2 Al and 1 Co; C to 1 Co (×2)"}}, "at_the_top": {"bonds_to_the_slab_Å": {"Co1–Al(s)": [2.41, 2.41], "Co1–Co(s)": [2.63, 2.69], "C2–Co(s)": [1.83], "C8–Co(s)": [1.79]}, "own_bonds_Å": {"Co1–C2": 2.04, "C2–O3": 1.18, "Co1–C4": 1.78, "C4–O5": 1.15, "Co1–C6": 1.78, "C6–O7": 1.15, "Co1–C8": 2.22, "C8–O9": 1.18}, "bader_charge_e": -1.21, "bader_charges_e": {"Co1": -0.08, "C2": 0.73, "O3": -1.11, "C4": 0.92, "O5": -1.1, "C6": 0.92, "O7": -1.1, "C8": 0.74, "O9": -1.11}, "work_function_eV": {"clean": 5.0, "with_it": 5.82}, "d_band_centre_of_the_bonded_atoms_when_clean_eV": -0.72, "largest_move_of_a_slab_atom_Å": 0.19, "wavenumbers_cm-1": "104i 37 51 62 67 77 84 128 134 181 203 291 347 368 406 408 428 441 463 480 501 518 530 1801 1844 1989 2025", "structure_Å": "Co1 0.00 0.00 1.77; C2 -1.66 1.18 1.79; O3 -2.23 1.58 2.74; C4 0.87 1.12 2.85; O5 1.40 1.81 3.60; C6 -0.76 -1.19 2.85; O7 -1.24 -1.92 3.61; C8 1.81 -1.28 1.75; O9 2.29 -1.62 2.77; Al(s) 0.93 1.22 -0.09; Al(s) -0.83 -1.28 -0.09; Co(s) -1.55 1.10 -0.04; Co(s) 1.65 -1.16 -0.02"}}, "doubts": ["Some of these results are doubtful; see the notes after them."], "notes_on_the_results": {"doubts": ["On PET-MAD the molecule broke as it landed in 27 of 112 tries, so it probably also has a faster way to split than this one."]}, "run_times": ["a search for a fragment's poses with the learned potential PET-MAD (73 atoms): 1,938 s on 16 vCPUs (AMD EPYC).", "a search for a step's saddles with the learned potential PET-MAD (73 atoms): 1,382 s on 16 vCPUs (AMD EPYC).", "rev-vdW-DF2 search for a saddle and its ends in our DFT code, with the learned potential PET-MAD choosing the steps, 2 runs (73 atoms): 413 to 479 s each on 16 vCPUs (AMD EPYC, Intel Xeon).", "rev-vdW-DF2 relaxation of a slab in our DFT code (64 atoms): 17 s on 16 vCPUs (AMD EPYC).", "rev-vdW-DF2 single point on a slab in our DFT code, with a search for lower electronic states, 3 runs (64 to 73 atoms): 11 to 433 s each on 16 vCPUs (AMD EPYC).", "r²SCAN+rVV10 single point on a slab in our DFT code, with a search for lower electronic states, 2 runs (64 to 73 atoms): 66 to 213 s each on 16 vCPUs (AMD EPYC).", "optB88-vdW single point on a slab in our DFT code, with a search for lower electronic states, 2 runs (64 to 73 atoms): 23 to 63 s each on 16 vCPUs (AMD EPYC).", "RPBE single point on a slab in our DFT code, with a search for lower electronic states, 2 runs (64 to 73 atoms): 18 to 36 s each on 16 vCPUs (AMD EPYC).", "searches for saddles and their ends with a learned potential, and not DFT (73 atoms): 53 s on one shared H100.", "rev-vdW-DF2 force constants of an adsorbate by finite differences in our DFT code, 2 runs (73 atoms): 233 to 521 s each on 16 vCPUs (AMD EPYC)."]}